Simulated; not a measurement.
{"series": "A free film of a compound in the phase polar orthorhombic (Pca2₁) with (010) faces, 6 layers of cations thick, at +3% biaxial strain, bare", "what_changes": "the compound", "about": "These values are gathered from the members' own records, and the series may have further members that aren't given here. A pair of members is compared in the methods that have both. The methods disagree on it if two put it in opposite orders, each by more than any stated margin, and it's otherwise too close to tell if one is within that margin. Signs are counted likewise. A percentage is null where the mean size is within the margin. Agreement between methods doesn't show that they're right.", "quantities": [{"quantity": "the mean surface energy of its two faces, in J/m²", "methods_and_checks": ["Single points, in VASP unless another code is named, on r²SCAN+rVV10 structures that the learned potential PET-MAD searched, at 0 K with static nuclei. One-shot HSE06 is HSE06's energy and levels on r²SCAN+rVV10's orbitals, without self-consistency. r²SCAN+rVV10's bare surface energies, as means over Wulff shapes, against 17 measured on oxides, nearly all by calorimetry on powders: 28% off on average (our mark is 25%), and 7 are too large in size; the changes between them are 79% off (mark 50%), and 37 of 49 go the right way. This missed our marks. The measurements disagree too: monoclinic ZrO2 has 3.45 J/m² by its heat of solution (Radha et al., 2009), and 1.93 by that of adsorbing water (Drazin and Castro, 2015). r²SCAN+rVV10's shifts of the outer atoms, against 18 from diffraction on TiO2, Al2O3, MgO and ZnO: 64% off on average (our mark is 40%), and 12 are too large in size; 16 of 18 have the right sign. This missed our marks. A search with twice the effort, from another seed, found a lower form, by over 0.02 J/m², in 0 of 40 bare films that keep their phase. The largest gain was 0.00 J/m², or 0% of their mean surface energy. The records give the forms so found, but a film with no such start may have missed as much."], "members": [{"member": "HfO2", "note": "A film that we count as having left this phase is 0.26 J/m² lower in r²SCAN+rVV10. Any faces with which it leaves its phase are passed over, so its faces needn't be those that it has at other thicknesses.", "r²SCAN+rVV10": 2.155, "r²SCAN": 1.922, "PBEsol": 1.75, "LDA": 1.948, "one-shot HSE06": 1.789, "HSE06": 1.784}, {"member": "ZrO2", "note": "A film that we count as having left this phase is 0.32 J/m² lower in r²SCAN+rVV10. Any faces with which it leaves its phase are passed over, so its faces needn't be those that it has at other thicknesses.", "r²SCAN+rVV10": 1.933, "r²SCAN": 1.72, "PBEsol": 1.554, "LDA": 1.751, "one-shot HSE06": 1.616, "HSE06": 1.612}, {"member": "Hf0.5Zr0.5O2", "note": "A film that we count as having left this phase is 0.22 J/m² lower in r²SCAN+rVV10. Any faces with which it leaves its phase are passed over, so its faces needn't be those that it has at other thicknesses.", "r²SCAN+rVV10": 2.034, "r²SCAN": 1.811, "PBEsol": 1.644, "LDA": 1.842, "one-shot HSE06": 1.695, "HSE06": 1.691}], "agreement": {"margin": 0.02, "all methods": {"on_each_member's_sign": {"agree": 3, "disagree": 0}, "on_each_pair's_order": {"agree": 3, "disagree": 0}}, "r²SCAN against r²SCAN+rVV10": {"on_each_member's_sign": {"agree": 3, "disagree": 0}, "on_each_pair's_order": {"agree": 3, "disagree": 0}, "mean_difference": -0.223, "mean_absolute_difference_as_percent_of_the_mean_size": 10.9, "mean_absolute_difference_in_changes_between_members_as_percent_of_their_mean_size": 9.0}, "PBEsol against r²SCAN+rVV10": {"on_each_member's_sign": {"agree": 3, "disagree": 0}, "on_each_pair's_order": {"agree": 3, "disagree": 0}, "mean_difference": -0.391, "mean_absolute_difference_as_percent_of_the_mean_size": 19.2, "mean_absolute_difference_in_changes_between_members_as_percent_of_their_mean_size": 11.7}, "LDA against r²SCAN+rVV10": {"on_each_member's_sign": {"agree": 3, "disagree": 0}, "on_each_pair's_order": {"agree": 3, "disagree": 0}, "mean_difference": -0.194, "mean_absolute_difference_as_percent_of_the_mean_size": 9.5, "mean_absolute_difference_in_changes_between_members_as_percent_of_their_mean_size": 11.3}, "one-shot HSE06 against r²SCAN+rVV10": {"on_each_member's_sign": {"agree": 3, "disagree": 0}, "on_each_pair's_order": {"agree": 3, "disagree": 0}, "mean_difference": -0.341, "mean_absolute_difference_as_percent_of_the_mean_size": 16.7, "mean_absolute_difference_in_changes_between_members_as_percent_of_their_mean_size": 22.1}, "HSE06 against r²SCAN+rVV10": {"on_each_member's_sign": {"agree": 3, "disagree": 0}, "on_each_pair's_order": {"agree": 3, "disagree": 0}, "mean_difference": -0.345, "mean_absolute_difference_as_percent_of_the_mean_size": 16.9, "mean_absolute_difference_in_changes_between_members_as_percent_of_their_mean_size": 22.5}}}, {"quantity": "the film's energy over the compound's usual crystal, in meV per cation", "methods_and_checks": ["Single points, in VASP unless another code is named, on r²SCAN+rVV10 structures that the learned potential PET-MAD searched, at 0 K with static nuclei. One-shot HSE06 is HSE06's energy and levels on r²SCAN+rVV10's orbitals, without self-consistency. r²SCAN+rVV10's bare surface energies, as means over Wulff shapes, against 17 measured on oxides, nearly all by calorimetry on powders: 28% off on average (our mark is 25%), and 7 are too large in size; the changes between them are 79% off (mark 50%), and 37 of 49 go the right way. This missed our marks. The measurements disagree too: monoclinic ZrO2 has 3.45 J/m² by its heat of solution (Radha et al., 2009), and 1.93 by that of adsorbing water (Drazin and Castro, 2015). r²SCAN+rVV10's shifts of the outer atoms, against 18 from diffraction on TiO2, Al2O3, MgO and ZnO: 64% off on average (our mark is 40%), and 12 are too large in size; 16 of 18 have the right sign. This missed our marks. A search with twice the effort, from another seed, found a lower form, by over 0.02 J/m², in 0 of 40 bare films that keep their phase. The largest gain was 0.00 J/m², or 0% of their mean surface energy. The records give the forms so found, but a film with no such start may have missed as much."], "members": [{"member": "HfO2", "note": "A film that we count as having left this phase is 0.26 J/m² lower in r²SCAN+rVV10. Any faces with which it leaves its phase are passed over, so its faces needn't be those that it has at other thicknesses.", "r²SCAN+rVV10": 743.6, "r²SCAN": 678.7, "PBEsol": 637.8, "LDA": 724.9, "one-shot HSE06": 655.7, "HSE06": 654.9}, {"member": "ZrO2", "note": "A film that we count as having left this phase is 0.32 J/m² lower in r²SCAN+rVV10. Any faces with which it leaves its phase are passed over, so its faces needn't be those that it has at other thicknesses.", "r²SCAN+rVV10": 673.1, "r²SCAN": 612.4, "PBEsol": 588.1, "LDA": 672.0, "one-shot HSE06": 609.1, "HSE06": 608.4}, {"member": "Hf0.5Zr0.5O2", "note": "A film that we count as having left this phase is 0.22 J/m² lower in r²SCAN+rVV10. Any faces with which it leaves its phase are passed over, so its faces needn't be those that it has at other thicknesses.", "r²SCAN+rVV10": 704.4, "r²SCAN": 641.5, "PBEsol": 609.9, "LDA": 695.5, "one-shot HSE06": 629.3, "HSE06": 628.5}], "agreement": {"margin": 3.0, "all methods": {"on_each_member's_sign": {"agree": 3, "disagree": 0}, "on_each_pair's_order": {"agree": 3, "disagree": 0}}, "r²SCAN against r²SCAN+rVV10": {"on_each_member's_sign": {"agree": 3, "disagree": 0}, "on_each_pair's_order": {"agree": 3, "disagree": 0}, "mean_difference": -62.8, "mean_absolute_difference_as_percent_of_the_mean_size": 8.9, "mean_absolute_difference_in_changes_between_members_as_percent_of_their_mean_size": 6.0}, "PBEsol against r²SCAN+rVV10": {"on_each_member's_sign": {"agree": 3, "disagree": 0}, "on_each_pair's_order": {"agree": 3, "disagree": 0}, "mean_difference": -95.1, "mean_absolute_difference_as_percent_of_the_mean_size": 13.5, "mean_absolute_difference_in_changes_between_members_as_percent_of_their_mean_size": 29.5}, "LDA against r²SCAN+rVV10": {"on_each_member's_sign": {"agree": 3, "disagree": 0}, "on_each_pair's_order": {"agree": 3, "disagree": 0}, "mean_difference": -9.57, "mean_absolute_difference_as_percent_of_the_mean_size": 1.4, "mean_absolute_difference_in_changes_between_members_as_percent_of_their_mean_size": 25.0}, "one-shot HSE06 against r²SCAN+rVV10": {"on_each_member's_sign": {"agree": 3, "disagree": 0}, "on_each_pair's_order": {"agree": 3, "disagree": 0}, "mean_difference": -75.7, "mean_absolute_difference_as_percent_of_the_mean_size": 10.7, "mean_absolute_difference_in_changes_between_members_as_percent_of_their_mean_size": 33.9}, "HSE06 against r²SCAN+rVV10": {"on_each_member's_sign": {"agree": 3, "disagree": 0}, "on_each_pair's_order": {"agree": 3, "disagree": 0}, "mean_difference": -76.4, "mean_absolute_difference_as_percent_of_the_mean_size": 10.8, "mean_absolute_difference_in_changes_between_members_as_percent_of_their_mean_size": 34.0}}}, {"quantity": "the film's gap, in eV", "methods_and_checks": ["Single points, in VASP unless another code is named, on r²SCAN+rVV10 structures that the learned potential PET-MAD searched, at 0 K with static nuclei. One-shot HSE06 is HSE06's energy and levels on r²SCAN+rVV10's orbitals, without self-consistency. The crystals' ionisation energies in HSE06, one-shot or self-consistent, against 9 from photoemission on oxides and GaN: 7% off on average (our mark is 10%), and 3 are too large in size; the changes between them are 71% off (mark 50%), and 24 of 27 go the right way. This missed our marks. A search with twice the effort, from another seed, found a lower form, by over 0.02 J/m², in 0 of 40 bare films that keep their phase. The largest gain was 0.00 J/m², or 0% of their mean surface energy. The records give the forms so found, but a film with no such start may have missed as much. One-shot gaps are wider than self-consistent ones by 10% in TiO2, 32% in CeO2, and within 5% of them in our other compounds that had both."], "members": [{"member": "HfO2", "note": "A film that we count as having left this phase is 0.26 J/m² lower in r²SCAN+rVV10. Any faces with which it leaves its phase are passed over, so its faces needn't be those that it has at other thicknesses.", "r²SCAN+rVV10": 4.16, "one-shot HSE06": 5.34, "HSE06": 5.22}, {"member": "ZrO2", "note": "A film that we count as having left this phase is 0.32 J/m² lower in r²SCAN+rVV10. Any faces with which it leaves its phase are passed over, so its faces needn't be those that it has at other thicknesses.", "r²SCAN+rVV10": 3.84, "one-shot HSE06": 5.04, "HSE06": 4.9}, {"member": "Hf0.5Zr0.5O2", "note": "A film that we count as having left this phase is 0.22 J/m² lower in r²SCAN+rVV10. Any faces with which it leaves its phase are passed over, so its faces needn't be those that it has at other thicknesses.", "r²SCAN+rVV10": 3.98, "one-shot HSE06": 5.17, "HSE06": 5.06}], "agreement": {"margin": 0.05, "all methods": {"on_each_member's_sign": {"agree": 3, "disagree": 0}, "on_each_pair's_order": {"agree": 3, "disagree": 0}}, "one-shot HSE06 against r²SCAN+rVV10": {"on_each_member's_sign": {"agree": 3, "disagree": 0}, "on_each_pair's_order": {"agree": 3, "disagree": 0}, "mean_difference": 1.19, "mean_absolute_difference_as_percent_of_the_mean_size": 29.8, "mean_absolute_difference_in_changes_between_members_as_percent_of_their_mean_size": 6.3}, "HSE06 against r²SCAN+rVV10": {"on_each_member's_sign": {"agree": 3, "disagree": 0}, "on_each_pair's_order": {"agree": 3, "disagree": 0}, "mean_difference": 1.07, "mean_absolute_difference_as_percent_of_the_mean_size": 26.7, "mean_absolute_difference_in_changes_between_members_as_percent_of_their_mean_size": 6.2}}}, {"quantity": "the crystal's ionisation energy through the film's faces, as their mean, in eV", "methods_and_checks": ["Single points, in VASP unless another code is named, on r²SCAN+rVV10 structures that the learned potential PET-MAD searched, at 0 K with static nuclei. One-shot HSE06 is HSE06's energy and levels on r²SCAN+rVV10's orbitals, without self-consistency. The crystals' ionisation energies in HSE06, one-shot or self-consistent, against 9 from photoemission on oxides and GaN: 7% off on average (our mark is 10%), and 3 are too large in size; the changes between them are 71% off (mark 50%), and 24 of 27 go the right way. This missed our marks. A search with twice the effort, from another seed, found a lower form, by over 0.02 J/m², in 0 of 40 bare films that keep their phase. The largest gain was 0.00 J/m², or 0% of their mean surface energy. The records give the forms so found, but a film with no such start may have missed as much. One-shot gaps are wider than self-consistent ones by 10% in TiO2, 32% in CeO2, and within 5% of them in our other compounds that had both."], "members": [{"member": "HfO2", "note": "A film that we count as having left this phase is 0.26 J/m² lower in r²SCAN+rVV10. Any faces with which it leaves its phase are passed over, so its faces needn't be those that it has at other thicknesses.", "r²SCAN+rVV10": 8.04, "one-shot HSE06": 8.76, "HSE06": 8.78}, {"member": "ZrO2", "note": "A film that we count as having left this phase is 0.32 J/m² lower in r²SCAN+rVV10. Any faces with which it leaves its phase are passed over, so its faces needn't be those that it has at other thicknesses.", "r²SCAN+rVV10": 7.87, "one-shot HSE06": 8.61, "HSE06": 8.63}, {"member": "Hf0.5Zr0.5O2", "note": "A film that we count as having left this phase is 0.22 J/m² lower in r²SCAN+rVV10. Any faces with which it leaves its phase are passed over, so its faces needn't be those that it has at other thicknesses.", "r²SCAN+rVV10": 7.93, "one-shot HSE06": 8.68, "HSE06": 8.69}], "agreement": {"margin": 0.05, "all methods": {"on_each_member's_sign": {"agree": 3, "disagree": 0}, "on_each_pair's_order": {"agree": 3, "disagree": 0}}, "one-shot HSE06 against r²SCAN+rVV10": {"on_each_member's_sign": {"agree": 3, "disagree": 0}, "on_each_pair's_order": {"agree": 3, "disagree": 0}, "mean_difference": 0.737, "mean_absolute_difference_as_percent_of_the_mean_size": 9.3, "mean_absolute_difference_in_changes_between_members_as_percent_of_their_mean_size": 17.6}, "HSE06 against r²SCAN+rVV10": {"on_each_member's_sign": {"agree": 3, "disagree": 0}, "on_each_pair's_order": {"agree": 3, "disagree": 0}, "mean_difference": 0.753, "mean_absolute_difference_as_percent_of_the_mean_size": 9.5, "mean_absolute_difference_in_changes_between_members_as_percent_of_their_mean_size": 11.8}}}, {"quantity": "the mean surface stress, in N/m", "methods_and_checks": ["Single points, in VASP unless another code is named, on r²SCAN+rVV10 structures that the learned potential PET-MAD searched, at 0 K with static nuclei. One-shot HSE06 is HSE06's energy and levels on r²SCAN+rVV10's orbitals, without self-consistency. It hasn't been checked against measurements. A search with twice the effort, from another seed, found a lower form, by over 0.02 J/m², in 0 of 40 bare films that keep their phase. The largest gain was 0.00 J/m², or 0% of their mean surface energy. The records give the forms so found, but a film with no such start may have missed as much."], "members": [{"member": "HfO2", "note": "A film that we count as having left this phase is 0.26 J/m² lower in r²SCAN+rVV10. Any faces with which it leaves its phase are passed over, so its faces needn't be those that it has at other thicknesses.", "r²SCAN+rVV10": -0.37}, {"member": "ZrO2", "note": "A film that we count as having left this phase is 0.32 J/m² lower in r²SCAN+rVV10. Any faces with which it leaves its phase are passed over, so its faces needn't be those that it has at other thicknesses.", "r²SCAN+rVV10": -0.43}, {"member": "Hf0.5Zr0.5O2", "note": "A film that we count as having left this phase is 0.22 J/m² lower in r²SCAN+rVV10. Any faces with which it leaves its phase are passed over, so its faces needn't be those that it has at other thicknesses.", "r²SCAN+rVV10": -0.43}]}, {"quantity": "the polar shift in the film's middle, as a percentage of the crystal's", "methods_and_checks": ["Single points, in VASP unless another code is named, on r²SCAN+rVV10 structures that the learned potential PET-MAD searched, at 0 K with static nuclei. One-shot HSE06 is HSE06's energy and levels on r²SCAN+rVV10's orbitals, without self-consistency. It hasn't been checked against measurements. A search with twice the effort, from another seed, found a lower form, by over 0.02 J/m², in 0 of 40 bare films that keep their phase. The largest gain was 0.00 J/m², or 0% of their mean surface energy. The records give the forms so found, but a film with no such start may have missed as much."], "members": [{"member": "HfO2", "note": "A film that we count as having left this phase is 0.26 J/m² lower in r²SCAN+rVV10. Any faces with which it leaves its phase are passed over, so its faces needn't be those that it has at other thicknesses.", "r²SCAN+rVV10": 112.0}, {"member": "ZrO2", "note": "A film that we count as having left this phase is 0.32 J/m² lower in r²SCAN+rVV10. Any faces with which it leaves its phase are passed over, so its faces needn't be those that it has at other thicknesses.", "r²SCAN+rVV10": 117.0}, {"member": "Hf0.5Zr0.5O2", "note": "A film that we count as having left this phase is 0.22 J/m² lower in r²SCAN+rVV10. Any faces with which it leaves its phase are passed over, so its faces needn't be those that it has at other thicknesses.", "r²SCAN+rVV10": 114.0}]}]}